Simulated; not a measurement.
{"formula": "La2BiCuS5", "space_group": "Pnma", "property": "lattice thermal conductivity", "of": {"temperature_K": 600}, "method": {"name": "the phonons' Boltzmann equation with three-phonon, four-phonon and isotope scattering, and wave-like tunnelling between branches, on forces from r²SCAN", "program": "The DFT code, phono3py 4.13 and FourPhonon 1.3, with our own scripts for the force constants", "known_error": "In our tests near 300 K, some in PBEsol, crystals that were too anharmonic for this method or had imaginary modes came out at 0.3 to 4 times the measured value."}, "notes": ["The crystal is taken as perfectly ordered, and any mixing of its elements on one kind of site, as in a solid solution, would usually lower the conductivity, and greatly if their masses differ widely.", "An element's sites are numbered in the order in which the structure lists them.", "Wavevectors q are in the reciprocal axes of the conventional cell.", "The vibrations are calculated without spin–orbit coupling, which can shift them with such heavy atoms.", "The remaining notes are on the crystal's structure and ground state.", "r²SCAN puts Cu's and Ag's filled d levels too high, so such a compound's gap is typically 0.6 to 1.1 eV too narrow, and can close."], "caution": "Some of these results are doubtful; see the notes after them.", "structure": {"cell": {"a": 12.06, "b": 3.998, "c": 17.075}, "sites": [["La", "4c", 0.0352, 0.25, 0.1733], ["La", "4c", 0.3741, 0.25, 0.0971], ["Bi", "4c", 0.2996, 0.25, 0.8629], ["Cu", "4c", 0.4099, 0.25, 0.4972], ["S", "4c", 0.0102, 0.25, 0.7017], ["S", "4c", 0.0854, 0.25, 0.9262], ["S", "4c", 0.106, 0.25, 0.4687], ["S", "4c", 0.2624, 0.25, 0.2655], ["S", "4c", 0.3087, 0.25, 0.6095]], "relaxed_in": "r²SCAN", "starting_structure": "a calculated one from the Materials Project"}, "values": {"conductivity_W_per_m_K": null}, "ground_state": {"method": "r²SCAN", "program": "dft", "energy_above_hull_meV_per_atom": 0, "magnetic_order": "none"}, "notes_on_the_results": {"notes": ["The conductivity isn't settled, since at 600 K the calculated widths of its phonons are on average 14.0% of their frequencies, and we trust this perturbation theory only up to 8%. Without four-phonon scattering, whose calculated rates are unsure once they are so high, the mean width would be 8.5%. The fitted force constants give no imaginary phonon.", "The solution itself came to 0.66 W/(m K), as a mean over directions. That and the figures below may be far off, and count as no values. In our tests, crystals that were too anharmonic mostly came out at 0.4 to 0.9 times their measured conductivities, but CuI at 4 times. The force constants were fitted to the forces in 40 randomly displaced supercells, with Born charges found by perturbation theory with r²SCAN.", "By direction, the solution came to 0.52 W/(m K) along a, 0.95 along b and 0.51 along c.", "The heat capacity is 1.78 MJ/(m³ K). In displacements as large as classical thermal motion's, the cubic forces are 26% of the harmonic ones. The strongest bonds set that figure, which says little of a loosely held atom. Over all the modes, most of which carry little heat, the phonons' widths are on average 14.0% of their frequencies, and would be 8.5% without four-phonon scattering. Four-phonon collisions make 29% of the scattering of those that carry the heat.", "Half of the heat is carried by phonons below 32 cm⁻¹, and nine tenths below 134, in a spectrum that reaches 322. Half is carried by free paths of over 6.4 nm, in modes that hold 0.50% of the heat capacity. Half is carried by phonons that are faster than 2.0 km/s, and half by those that live longer than 3.3 ps. These medians follow whichever modes still carry the heat, so more scattering can raise them.", "By frequency, in steps of 20 cm⁻¹ from zero, the shares of the heat are 13, 45, 12, 5, 7, 5, 5, 2 and 1%, with 5% above 180. By branch, counted from the lowest at each wavevector, the first 6 carry 16, 27, 14, 4, 3 and 2%, and the other 102 together 34%.", "These are the 8 modes with the largest shares of the heat on this mesh of 117 wavevectors, each with its number of equivalent wavevectors, its frequency, speed and lifetime, and their joint share: branch 3 at q = (0, 1/13, 0), ×2, 32 cm⁻¹, 4.7 km/s, 11 ps, 10.0%; branch 2 at q = (0, 1/13, 1/3), ×4, 22 cm⁻¹, 2.2 km/s, 17 ps, 6.9%; branch 2 at q = (1/3, 0, 0), ×2, 22 cm⁻¹, 2.1 km/s, 12 ps, 3.8%; branch 1 at q = (0, 1/13, 0), ×2, 16 cm⁻¹, 2.4 km/s, 16 ps, 3.7%; branch 2 at q = (0, 1/13, 0), ×2, 18 cm⁻¹, 2.7 km/s, 12 ps, 3.5%; branch 2 at q = (0, 0, 1/3), ×2, 17 cm⁻¹, 2.4 km/s, 12 ps, 3.2%; branch 2 at q = (1/3, 0, 1/3), ×4, 27 cm⁻¹, 1.9 km/s, 6.2 ps, 2.4%; branch 2 at q = (1/3, 1/13, 1/3), ×8, 29 cm⁻¹, 1.6 km/s, 4.4 ps, 1.9%. The modes nearest Γ also stand for the longer waves that the mesh misses, so their shares, and those of the lowest frequencies, depend on the mesh. The four-phonon rates are sampled at random, so the lifetime and share of a mode that is scattered mostly that way can be far off.", "It would be 26% higher without four-phonon scattering, the same with one isotope of each element, and the same by relaxation times, which treat every collision as resisting the flow. Tunnelling between modes gives 52% of it, or 0.34 W/(m K), which is left out of the shares of the heat above. Our own correction for the longest sound waves, which phono3py's mesh samples poorly, gives 8% of the conductivity. In grains of 100 nm, whose walls scatter every phonon, it is 0.62 W/(m K), or 94% as much. That includes 0.34 W/(m K) of tunnelling, which was calculated again with the walls' scattering added to the modes' widths. Of the heat in those grains, tunnelling aside, half is carried below 38 cm⁻¹ and nine tenths below 138, and the lowest three branches carry 51%. With tunnelling, the conductivity within such a grain is 0.50 W/(m K) along a, 0.87 along b and 0.48 along c. Tunnelling isn't calculated again for the mean values without four-phonon scattering and with one isotope of each element, but is held at 0.34 W/(m K).", "By the fitted force constants, the lowest optical mode at Γ is 34 cm⁻¹, moving the atoms mostly along b, with 41% of its kinetic energy on Bi, 27% on Cu, 18% on La (16% on La1) and 13% on S; and the lowest mode of the waves that double the cell, at q = (0, 0, 1/2), is 22 cm⁻¹, moving the atoms mostly along a, with 41% of its kinetic energy on La (21% on La1 and 20% on La2), 29% on Bi and 20% on S. Under 40 cm⁻¹ the fit can be off by tens of cm⁻¹, and can hide a weak instability. A mode can be low because its atoms are heavy, so these shares needn't show which atom is held most loosely.", "At 600 K its phonons are strongly damped. Heat then also shifts their frequencies, which is left out, and can change the value by a third or more.", "A separate calculation of its harmonic spectrum, by frozen waves, found no imaginary mode at its own wavevectors."]}, "run_times": {"this_property": ["Drawing of randomly displaced supercells: 2 s on 4 vCPUs (AMD EPYC).", "r²SCAN single point, 44 runs: from 29 s (144 atoms, 2 k-points) to 3.5 min (180 atoms, 2×2×2 k-mesh) on 16 vCPUs (AMD EPYC), summing to 41 min.", "r²SCAN DFPT permittivity and Born charges with their ground state (36 atoms, 32 k-points, further k-points of its own for the field's response): 2.8 min on 16 vCPUs (AMD EPYC).", "phono3py and FourPhonon, phonon Boltzmann transport with three-phonon scattering and randomly sampled four-phonon processes, after a fit of force constants to given forces (36 atoms, 117 three-phonon q-points): 7.2 min on 16 vCPUs (AMD EPYC).", "Together these used 14 vCPU-hours."]}}